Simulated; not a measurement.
{"material": "amorphous W₆₅Mo₃₅", "family": "amorphous metals", "design": {"base": "W", "second": "Mo", "second_percent": 35, "third": null, "third_percent": 0, "fourth": null, "fourth_percent": 0}, "nominal_atomic_percent": {"Mo": 35.0, "W": 65.0}, "method": "The learned potential PET-MAD-S 1.6 cooled 6 melts of about 100 atoms (starting temperature 2900 to 3300 K) at 24 to 210 K/ps, with its pressure corrected to DFT's, to 45% of their starting temperature, and then to 300 K in a few ps. r²SCAN then relaxed each glass's atoms and volume at 0 K. So fast a quench leaves more disorder than a real glass has, and the composition may really crystallise or unmix. VASP then calculated the cells in r²SCAN at one k-point, without spin. A cell counts as relaxed if no force is over 0.15 eV/Å. For the moduli, our DFT code relaxed the atoms of each cell further, to a tolerance of 0.01 eV/Å, in r²SCAN at one k-point, at VASP's volume and with spin treated as in VASP. In the cells that gave moduli, atoms moved by up to 0.34 Å, so some of the moduli are of a slightly different structure from the other values'. Our DFT code then relaxed the atoms again under each of six strains, at ±1%. A cell gives no moduli if an atom then moves by over 0.15 Å. The cells that stay elastic may be stiffer than the others. A standard error from two or three cells can be far too small. One k-point is coarse for a metal, so a finer mesh could move the moduli either way. The moduli are Voigt's averages, an upper bound. Neighbours are counted within the mean of their solid-angle shells, and their means are over the atoms. The mean bond length averages each kind of bond's median. The formation energy is from the elements' crystals and molecules, whose runs had their own cutoff and k-meshes, with no correction.", "check_against_measurements": {"summary": "Against measurements on amorphous metals, this method's mean error, and its root-mean-square error in a change, were: density 3% high and 9% (31 cases); Young's modulus 9% low and 17% (58 cases, and 2 with no value). Over amorphous materials of all sorts, they were 1% high and 2% for 50 bond lengths, and 1% high and 13% for 53 coordination numbers. No formation energy or thermal conductivity was compared. Magnetisations were compared almost only for alloys rich in Fe, Co and Ni. The spins start parallel, so a dilute alloy can keep a moment here and really be no ferromagnet, as Co₄₅Y₅₅ did, with 0.12 T. Moduli for which DFT relaxed the atoms under strain, as here, weren't compared with measurements. In those that were, a learned potential proposed how the atoms shift, which relaxes them less fully, and so gives stiffer values. So this record's method is probably further below measured moduli, on average, than that comparison shows.", "properties": {"density": {"bar": "missed, with an error in a change of 9%, against a bar of 5.5% and 80% for predicting no change", "least_change_taken_as_resolved": "10%"}, "Young's modulus": {"bar": "unchecked", "least_change_taken_as_resolved": "22%"}}}, "density_g_per_cm3": {"mean": 15.557, "standard_error": 0.011, "cells": 6}, "youngs_modulus_gpa": {"mean": 178.679, "standard_error": 5.727, "cells": 3}, "mean_coordination": {"mean": 12.883, "standard_error": 0.038, "cells": 6}, "mean_bond_length_angstrom": {"mean": 2.889, "standard_error": 0.003, "cells": 6}, "formation_energy_ev_per_atom": {"mean": 0.388, "standard_error": 0.011, "cells": 6}, "reuss_lower_bound_on_youngs_modulus_gpa": 168.93, "neighbours": {"Mo": {"Mo": {"number": 4.324, "median_distance_angstrom": 2.89}, "W": {"number": 8.452, "median_distance_angstrom": 2.887}}, "W": {"Mo": {"number": 4.551, "median_distance_angstrom": 2.887}, "W": {"number": 8.39, "median_distance_angstrom": 2.891}}}, "notes_on_the_results": {"remarks": ["5 of the 6 melts showed Bragg peaks at first, and ended amorphous only when cooled again, faster.", "Cell 4 gave no elastic constants. An atom moved by over 0.15 Å under a strain of 1%, which doesn't count as elastic.", "Cell 5 gave no elastic constants. An atom moved by over 0.15 Å under a strain of 1%, which doesn't count as elastic.", "Cell 6 gave no elastic constants. An atom moved by over 0.15 Å under a strain of 1%, which doesn't count as elastic."]}, "run_times": ["tight r²SCAN relaxation in our DFT code, 6 runs (100 atoms): 30 to 112 s each on 16 vCPUs (AMD EPYC, Intel Xeon).", "r²SCAN relaxations in our DFT code at a strain of each sign, 24 runs (100 atoms): 60 to 240 s each on 16 vCPUs (AMD EPYC, Intel Xeon)."]}